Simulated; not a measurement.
{"formula": "CaAgBiS3", "space_group": "P2_1/m", "property": "electric field gradients and quadrupole couplings", "method": {"name": "r²SCAN", "program": "dft", "known_error": "In our tests on 74 crystals, 83 quadrupole couplings of various elements lay typically 10% from the measured ones, and within 25% four times in five, though small ones can be far off."}, "notes": ["The gradients are for atoms at rest. Vzz is the tensor's principal value of largest size. A coupling is the size of eQVzz/h, for the isotope's tabulated quadrupole moment Q (Stone, IAEA, INDC(NDS)-0833, 2021, and for Bi arXiv:2503.19488). A site's number counts its element's sites in the structure's order. The gradients are calculated with harder PAW data than usual, which can change the gradients at elements other than Bi by about a tenth.", "Spin–orbit coupling is left out, which can move the gradients at and beside Bi. In our tests it moved some heavy elements' by next to nothing, and Bi's in Bi₂Se₃ by over half.", "The remaining notes are on the crystal's structure and ground state.", "r²SCAN puts Cu's and Ag's filled d levels too high, so such a compound's gap is typically 0.6 to 1.1 eV too narrow, and can close.", "With spin–orbit coupling a gap in r²SCAN is usually too narrow, so it needn't be nearer the real one than the gap without."], "values": {"sites": {"Ag": {"Vzz_1e21_V_per_m2": 5.82, "asymmetry": 0.12}, "Ca": {"Vzz_1e21_V_per_m2": 1.55, "asymmetry": 0.0, "isotope": "43Ca", "quadrupole_coupling_size_MHz": 1.53, "highest_NQR_line_MHz": 0.327}, "Bi": {"Vzz_1e21_V_per_m2": -14.7, "asymmetry": 0.25, "Vzz_axis": "towards a neighbouring S", "isotope": "209Bi", "quadrupole_coupling_size_MHz": 150, "highest_NQR_line_MHz": 24.9}, "S1": {"Vzz_1e21_V_per_m2": -4.26, "asymmetry": 0.71, "isotope": "33S", "quadrupole_coupling_size_MHz": 7.14, "highest_NQR_line_MHz": 3.86}, "S2": {"Vzz_1e21_V_per_m2": 0.97, "asymmetry": 0.4, "isotope": "33S", "quadrupole_coupling_size_MHz": 1.63, "highest_NQR_line_MHz": 0.839}, "S3": {"Vzz_1e21_V_per_m2": 3.45, "asymmetry": 0.18, "isotope": "33S", "quadrupole_coupling_size_MHz": 5.79, "highest_NQR_line_MHz": 2.91}}}, "structure": {"cell": {"a": 8.244, "b": 3.981, "c": 8.778, "beta": 102.09}, "sites": [["Ag", "2e", 0.0972, 0.25, 0.0843], ["Ca", "2e", 0.186, 0.25, 0.7346], ["Bi", "2e", 0.6709, 0.25, 0.6654], ["S", "2e", 0.0979, 0.25, 0.3795], ["S", "2e", 0.5812, 0.25, 0.3478], ["S", "2e", 0.754, 0.25, 0.0151]], "relaxed_in": "r²SCAN", "starting_structure": "a calculated one from the Alexandria database"}, "ground_state": {"method": "r²SCAN", "program": "dft", "energy_above_hull_meV_per_atom": 97, "magnetic_order": "none"}, "notes_on_the_results": {"notes": ["By Löwdin's projections, Bi's p orbital along the axis of Vzz holds 0.75 electrons, and the two across it 0.71 each on average. These counts move charge from anions to cations, so they compare only between sites with like neighbours, and to about 0.03 electron. In our tests an imbalance of under 0.2 electron followed the gradient poorly."]}, "run_times": {"this_property": ["r²SCAN single point with electric field gradients (12 atoms, 150 k-points, 800 eV cutoff): 48 s on 4 vCPUs (AMD EPYC).", "r²SCAN single point (12 atoms, 150 k-points): 24 s on 4 vCPUs (AMD EPYC).", "Together these used 4.8 vCPU-minutes."]}}